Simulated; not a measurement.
{"title": "Selective deposition: Ti(NMe₂)₄ [tetrakis(dimethylamido)titanium] on a layer of the inhibitor aniline on amorphous TiO₂ with 4.1 OH per nm²", "layer": {"each_molecule_binds_by": "aniline + OH* → C₆H₆N* + H₂O", "molecules_in_the_full_cell": 4, "molecules_per_nm2": 2.7, "note": "The layer is taken as given here, whether or not it would form and last at a process's temperature."}, "notation": "A star marks what is bound to the surface, and an inhibitor's group is written as its formula in square brackets.", "series": [{"series": "Selective deposition: Ti(NMe₂)₄ [tetrakis(dimethylamido)titanium] on a layer of aniline on each surface", "what_changes": "the surface"}, {"series": "Selective deposition: each precursor on a layer of aniline on amorphous TiO₂ with 4.1 OH per nm²", "what_changes": "the precursor"}, {"series": "Selective deposition: Ti(NMe₂)₄ [tetrakis(dimethylamido)titanium] on a layer of each inhibitor on amorphous TiO₂ with 4.1 OH per nm²", "what_changes": "the inhibitor"}], "method": {"slab": "The slab is a free film of fixed area, which a learned potential quenched from the melt and r²SCAN+rVV10 relaxed. Its lower part is held, and its back is bare. r²SCAN+rVV10 chose the places of three split water molecules on top, and found none of the potential's annealed forms lower. Learned potentials proposed the layer's packing. For this record DFT relaxed all but the 47 held atoms of the slab's 161 (Ti₃₆C₂₄H₂₆N₄O₇₁), in a periodic cell of 13.00 by 13.00 Å at 120° (1.46 nm²) that is 32.5 Å high. Those atoms and that height are the full layer's.", "dft": "Plane-wave PAW DFT, with a cutoff of 540 eV (around which the plane waves fade out), the Γ point alone, Gaussian smearing of 0.01 eV and a dipole correction. Each gas is one molecule in a box, at the same cutoff. Structures were converged on r²SCAN+rVV10's own forces, to 0.05 eV/Å, or at worst 0.1, unless a doubt says otherwise, by our optimiser, in which a learned potential only chooses the next point. Each energy is then a single point with a search for lower electronic states, magnetic ones included. The values in HSE06-D3(BJ), optB88-vdW and rev-vdW-DF2 are such single points on r²SCAN+rVV10's structures, and not those methods' own minima or saddles.", "search": "The structures were proposed by the potential PET-MAD (PET-MAD-S 1.6, learned from r²SCAN without spin), with D3(BJ) added. For binding, the whole precursor was dropped on the layer from up to 28 starts, and the lowest were briefly annealed with the layer. A reaction's own start counts as bound too, unless the potential's way in to it has a hump that would hinder it. A lower start behind such a hump is noted, or listed as a reaction if it binds by over 1.8 eV. Each search's energies count from the lowest, in DFT, of a few forms of the layer alone, among them any lower one that it had itself made. These reactions were searched, unless a note says otherwise: the sort that is fastest on the clean face and up to two others, at the roomiest places that the layer leaves, and the likeliest of a few sorts of attack on the inhibitor. For each, the precursor was lowered into the layer from up to 28 starts, held with its bonds half made, and annealed. The lowest structures were climbed to saddles, or scanned along those bonds. Where the top was low, the precursor was also drawn back out by stages, to look for a higher point on its way in. DFT then converged the best path's top and its products, but didn't follow the path between them. A saddle has a negative curvature in DFT along the reacting bonds, and may have soft unstable motions besides. Where none was reached, the top is a structure that springs held, without the springs' energy, which can lie above or below the true saddle. Where the way in has a top too, the values are for the one whose free energy at 500 K is estimated to be higher, and each rate takes whichever is higher by its own method and temperature. A second learned potential also annealed some of the best structures, and its structure is used where DFT found that clearly lower. A lower pose or path, or another reaction altogether, may exist.", "states": "All of these are r²SCAN+rVV10's, unless a key names another method. An atom's number is its place in the cell, and a bonded neighbour is any atom within about 1.3 times the sum of the covalent radii, which at a saddle can be a mere contact. Energies count from the surface before the step, with any arriving gas far away. A slab's gap and edges are those of the whole thin slab at its k-points, surface states and underside included, so they aren't the material's own. The dipole is the whole cell's, and is positive where its positive end is on top. The room above a site is the mean distance to the inhibitors' nearest heavy atom from points 1.5, 3 and 4.5 Å above it, each counted up to 6 Å. Positions are those of the precursor and the atoms that hold it, with the vacuum along +z.", "rates": "Rates are by transition-state theory, from each named method's energies on r²SCAN+rVV10's structures, with a value for each temperature. The spread is the range of the methods' logarithms. rev-vdW-DF2 and optB88-vdW are close kin, so their agreement shows little. Gases are ideal, with their translation, rigid rotation, symmetry number and spin. Calculated vibrations are r²SCAN+rVV10's harmonic ones, of the whole molecule and of the surface's light atoms that it engages. A small imaginary one counts as real, and any under 50 cm⁻¹ is raised to that. Estimated vibrations come from a rule of ours, which turns a gas's rigid motions into soft vibrations and is fitted to calculated ones, so their prefactors are only typical ones. On 919 calculated states, most of them outside that fit, it misses the free energy's thermal part by 12% on average (about 13-fold in a rate at 280 °C), and by far more with bulky ligands, so it's shifted to match a like calculated state where there is one. For a bulky precursor that is bonded or reacting on an insulator's layer, that shift instead comes from fits of ours to how tightly its structure is held, made on about 4,000 calculated states. With each face left out in turn, they miss those states' thermal part by 5% on average (about threefold in a rate at 250 °C). They're less sure in the most crowded states, and at a top that is no saddle. Every site is taken to cover 0.2 nm², to match the calculated one, to ignore its neighbours and to trap each molecule that strikes it while it's empty. Desorption follows from that by detailed balance. “At once” marks a constant over kT/h, about 10¹³ s⁻¹, where this theory fails and no spread is given. A reaction's rate is how fast an unreacted site is converted for good, if that were its only reaction. A product can fall back until its by-product leaves, or until a further step uses it up, which is assumed to take a second. Only the time that a site spends unreacted is counted, so a rate can exceed that step's. The rate includes the wait for a molecule, so it can't exceed the collisions, and methods that all reach that limit may still differ on the barrier. Tunnelling, other conformers and a weakly bound molecule's free gliding are left out, so the spread isn't the whole error. These are single steps on an ideal face, and not rates of growth."}, "known_errors": ["This method's transition states missed our check against measurements: r²SCAN+rVV10 put 18 of 19, mostly of small molecules on silicon and metals, lower against the gas than experiments do, and was off by 0.38 eV on average (76% of their mean size, or 3.7 decades in a rate at 250 °C), and rev-vdW-DF2 by 0.30 eV (59%). A second check judged r²SCAN+rVV10's mean errors by pass marks that we fixed beforehand. Its measurements are mostly of small molecules, and its desorptions mostly of weakly bound ones, near 200 K. The 55 free-energy barriers to desorption from metals were 22% off, mostly too high, which passes, but is no better than guessing one value for all (rev-vdW-DF2 was 30% off, mostly too low, and misses). Without Au and Ag r²SCAN+rVV10's error is 32%, which would miss. The 31 on bare oxides and graphite were 18% off, which passes (rev-vdW-DF2 was 29% off, and misses). The 20 prefactors of desorption were 1.5 decades off, mostly too high, which only just passes, but is no better than guessing one value for all. The 16 free-energy barriers to a first reaction on metals were 26% off, mostly too low, which misses (rev-vdW-DF2 was 26% off, mostly too low, and misses). The 14 free-energy barriers to a layer's decomposition on metals were 51% off, mostly too high, which misses, and is no better than guessing one value for all (rev-vdW-DF2 was 50% off, and misses). The worst was four times too high, in a perfect layer that left its fragments no free site, and 3 more layers gave no value. The 10 chances that a precursor reacts at a collision were 4.2 decades off, too high in 8, which misses, and is no better than guessing one value for all (rev-vdW-DF2 was 4.0 decades off, too high in 8, and misses). About half of those references are our estimates from the dose that saturates a face, whereas the calculation is for its best site. The 12 chances that H₂ or CH₄ reacts at a collision with a metal were 1.6 decades off, too high in 12, which passes (rev-vdW-DF2 was 1.0 decades off, too high in 10, and passes). The 43 full layers' densities were 27% off, which misses. On metals the outcome was right for 42 of 43 molecules that react on heating, and 18 of 27 that leave whole, which misses. Another 5 of its slowest cases hadn't ended. No rate was checked for a precursor of Mo, Ru or Hf, on a native oxide, or for any precursor on a layer.", "The layer is one packing in a small periodic cell, on an ideal slab, and a missing molecule repeats in every cell. A real layer has a range of gaps, and boundaries and dirt, and can spread aside to make room. A co-reactant can also change it, as by hydrolysing a silane's remaining ligands. So these numbers don't say whether a real film grows. No barrier in a layer has been checked against a measurement.", "Forty cases on layers were searched again, from another seed and with twice the effort. In r²SCAN+rVV10, 76 bound states moved by 0.06 eV on average (5% of the binding), and three were lower by 0.2 to 0.9 eV. 126 reactions' tops moved by 0.15 eV (13% of their mean distance from the gas's level): 12 were lower by 0.2 to 1.3 eV, and 14 higher by 0.2 to 1.0. So the fastest rate at 250 °C moved over a hundredfold on 17 of 75 faces. Both searches share their potentials and their rules for sites, and can miss the same path.", "Outside the rates, energies are electronic ones, extrapolated to no smearing, with no zero-point, thermal or entropy terms and no spin–orbit coupling. They hold for this slab and coverage, and the slab's size wasn't varied for this case.", "These are calculated steps on ideal slabs, and no forecast of whether or where a film grows, even where the methods agree. A rule that we built on such steps called 22 of 50 published cases of selective deposition rightly (44%), where always saying “no selectivity” gets 25."], "on_the_full_layer": {"the_layer_alone": {"room_above_the_roomiest_site_Å": 3.8, "gap_eV": {"r²SCAN+rVV10": 1.14, "HSE06-D3(BJ)": 1.92}, "band_edges_from_the_vacuum_eV": {"r²SCAN+rVV10": {"highest_filled": -5.13, "lowest_empty": -3.99}, "HSE06-D3(BJ)": {"highest_filled": -5.51, "lowest_empty": -3.59}}, "dipole_e_Å": 0.79}, "binding": {"doubts": ["Some of these results are doubtful; see the notes after them."], "value": {"quantity": "adsorption energy of the whole precursor, which is negative where it binds", "eV": {"r²SCAN+rVV10": -1.13, "HSE06-D3(BJ)": -1.31, "optB88-vdW": -1.54, "rev-vdW-DF2": -1.03}, "agreement": "The slab's 4 methods with dispersion agree on the sign, and span 0.51 eV, or 45% of r²SCAN+rVV10's value."}, "held_by": "no bond or hydrogen bond, going by distances", "shortest_distances_Å": {"its H to the face's Ti": 2.37}, "height_of_its_Ti_above_the_undisturbed_layer's_highest_heavy_atom_Å": -0.8, "bader_charge_of_the_bound_molecule_e": 0.03, "notes_on_the_results": {"doubts": ["The whole precursor also has a lower state between the inhibitors. In r²SCAN+rVV10 it lies at -1.72 eV from the gas, and a held structure on that way in at -0.50. The rates don't wait in it, and so may be too high where it's cool."]}}, "reactions": [{"sort": "exchange of its NMe₂ with the face's O–H", "equation": "O–H* + Ti(NMe₂)₄ → O–Ti(NMe₂)₃* + HNMe₂", "outcome": "DFT converged a saddle, which in the learned potential leads from the whole precursor to the products. The top of the way in is no saddle, but a structure with the whole precursor held where its way in between the inhibitors was hardest in the learned potential.", "doubts": ["Some of these results are doubtful; see the notes after them."], "values": [{"quantity": "energy of the saddle, from the layer and the gas apart", "eV": {"r²SCAN+rVV10": -0.75, "HSE06-D3(BJ)": -0.66, "optB88-vdW": -0.9, "rev-vdW-DF2": -0.38}, "agreement": "The slab's 4 methods with dispersion agree on the sign, and span 0.52 eV, or 69% of r²SCAN+rVV10's value."}, {"quantity": "barrier, from the bound precursor to the saddle", "eV": {"r²SCAN+rVV10": 0.38, "HSE06-D3(BJ)": 0.65, "optB88-vdW": 0.63, "rev-vdW-DF2": 0.64}, "agreement": "The slab's 4 methods with dispersion span 0.27 eV, or 71% of r²SCAN+rVV10's value."}, {"quantity": "reaction energy with all the products on the surface, from the layer and the gas apart", "eV": {"r²SCAN+rVV10": -1.65, "HSE06-D3(BJ)": -1.59, "optB88-vdW": -1.82, "rev-vdW-DF2": -1.28}, "agreement": "The slab's 4 methods with dispersion agree on the sign, and span 0.54 eV, or 33% of r²SCAN+rVV10's value."}, {"quantity": "reaction energy with its last product in the gas, from the layer and the gas apart", "eV": {"r²SCAN+rVV10": -0.39, "HSE06-D3(BJ)": -0.36, "optB88-vdW": -0.54, "rev-vdW-DF2": -0.19}, "agreement": "The slab's 4 methods with dispersion agree on the sign, and span 0.35 eV, or 90% of r²SCAN+rVV10's value."}], "states": [{"state": "the top of the way in", "energy_eV": -0.5, "height_of_its_Ti_above_the_undisturbed_layer's_highest_heavy_atom_Å": -1.4}, {"state": "the reaction's top", "energy_eV": -0.75, "lengths_Å": {"H108–N173": 1.45, "Ti162–O101": 2.48, "O101–H108": 1.09, "Ti162–N173": 2.06}, "height_of_its_Ti_above_the_undisturbed_layer's_highest_heavy_atom_Å": -2.0, "other_changes_among_the_surface's_own_bonds": "Ti67–O91 formed, and Ti28–O101 parted", "bonded_neighbours_Å": {"O101": "H108 1.09, Ti49 1.81, Ti162 2.48", "H108": "O101 1.09", "Ti162": "N164 1.91, N191 1.93, N173 2.06, N182 2.20, O85 2.02, O101 2.48", "N173": "C172 1.46, C174 1.46, Ti162 2.06"}, "bader_charges_e": {"O101": -1.17, "H108": 0.57, "Ti162": 2.14, "N173": -1.2}, "gap_eV": {"r²SCAN+rVV10": 1.27, "HSE06-D3(BJ)": 2.07}, "dipole_e_Å": 1.25}, {"state": "the products on the surface", "energy_eV": -1.65, "lengths_Å": {"H108–N173": 1.02, "Ti162–O101": 1.97, "O101–H108": 2.32, "Ti162–N173": 2.23}, "height_of_its_Ti_above_the_undisturbed_layer's_highest_heavy_atom_Å": -1.9, "other_changes_among_the_surface's_own_bonds": "Ti67–O91 formed, and Ti28–O101 parted", "bonded_neighbours_Å": {"O101": "Ti49 1.78, Ti162 1.97", "H108": "N173 1.02", "Ti162": "N191 1.92, N164 1.97, N182 2.17, N173 2.23, O101 1.97, O85 2.12", "N173": "H108 1.02, C172 1.47, C174 1.48, Ti162 2.23"}, "bader_charges_e": {"O101": -1.08, "H108": 0.39, "Ti162": 2.17, "N173": -1.1}, "gap_eV": {"r²SCAN+rVV10": 1.33, "HSE06-D3(BJ)": 2.14}, "dipole_e_Å": 1.4}, {"state": "the surface without what leaves", "energy_eV": -0.39, "lengths_Å": {"Ti162–O101": 1.86}, "height_of_its_Ti_above_the_undisturbed_layer's_highest_heavy_atom_Å": -1.9, "other_changes_among_the_surface's_own_bonds": "Ti67–O91 formed, and Ti28–O101 parted", "bonded_neighbours_Å": {"O101": "Ti162 1.86, Ti49 1.87", "Ti162": "O101 1.86, O85 2.15, N191 1.90, N164 1.98, N182 2.06"}, "bader_charges_e": {"O101": -1.1, "Ti162": 2.14}, "gap_eV": {"r²SCAN+rVV10": 1.17, "HSE06-D3(BJ)": 1.98}, "dipole_e_Å": 1.18}], "positions_Å": {"the reaction's top": "Ti49 8.93 2.13 16.37; O85 7.81 3.82 16.63; O101 7.63 1.41 17.41; H108 6.72 1.74 17.91; Ti162 7.68 3.57 18.63; C163 7.88 6.54 18.35; N164 7.51 5.40 19.16; C165 7.04 5.84 20.47; H166 7.06 7.28 18.32; H167 8.75 7.07 18.76; H168 8.10 6.25 17.32; H169 7.84 6.37 21.01; H170 6.70 5.00 21.07; H171 6.21 6.56 20.36; C172 4.97 2.71 19.59; N173 5.81 2.75 18.39; C174 4.94 2.74 17.21; H175 5.56 2.86 20.49; H176 4.20 3.49 19.54; H177 4.45 1.75 19.67; H178 5.53 2.60 16.30; H179 4.37 3.67 17.11; H180 4.22 1.92 17.27; C181 10.44 4.41 17.57; N182 9.74 3.18 17.97; C183 10.65 2.43 18.83; H184 9.85 4.98 16.86; H185 11.41 4.17 17.11; H186 10.62 5.04 18.45; H187 10.14 1.57 19.27; H188 11.53 2.09 18.28; H189 11.00 3.06 19.65; C190 7.72 1.36 20.68; N191 8.01 2.74 20.33; C192 8.84 3.34 21.35; H193 7.09 0.89 19.93; H194 8.63 0.76 20.77; H195 7.20 1.31 21.65; H196 9.19 4.33 21.04; H197 8.29 3.46 22.30; H198 9.72 2.72 21.57"}, "notes_on_the_results": {"doubts": ["The search drew one of the face's own O atoms 2.2 Å up in the products, and the energies include that. No barrier to that was calculated."]}}, {"sort": "an attack at the inhibitor's own N–H", "equation": "[C₆H₅N]H* + Ti(NMe₂)₄ → [C₆H₅N]Ti(NMe₂)₃* + HNMe₂", "outcome": "DFT converged a saddle, which in the learned potential leads from the whole precursor to the products. On the way in between the inhibitors, the potential found no hump that lay above both its own top of the reaction and a level 1.1 eV under the gas.", "values": [{"quantity": "energy of the saddle, from the layer and the gas apart", "eV": {"r²SCAN+rVV10": -0.1, "HSE06-D3(BJ)": -0.01, "optB88-vdW": -0.34, "rev-vdW-DF2": 0.09}, "agreement": "The slab's 4 methods with dispersion disagree on the sign, and span 0.43 eV, or 430% of r²SCAN+rVV10's value."}, {"quantity": "barrier, from the bound precursor to the saddle", "eV": {"r²SCAN+rVV10": 1.03, "HSE06-D3(BJ)": 1.3, "optB88-vdW": 1.2, "rev-vdW-DF2": 1.12}, "agreement": "The slab's 4 methods with dispersion span 0.27 eV, or 26% of r²SCAN+rVV10's value."}, {"quantity": "reaction energy with all the products on the surface, from the layer and the gas apart", "eV": {"r²SCAN+rVV10": -1.46, "HSE06-D3(BJ)": -1.41, "optB88-vdW": -1.68, "rev-vdW-DF2": -1.17}, "agreement": "The slab's 4 methods with dispersion agree on the sign, and span 0.51 eV, or 35% of r²SCAN+rVV10's value."}, {"quantity": "reaction energy with its last product in the gas, from the layer and the gas apart", "eV": {"r²SCAN+rVV10": -0.93, "HSE06-D3(BJ)": -1.07, "optB88-vdW": -1.12, "rev-vdW-DF2": -0.76}, "agreement": "The slab's 4 methods with dispersion agree on the sign, and span 0.36 eV, or 39% of r²SCAN+rVV10's value."}], "states": [{"state": "the reaction's top", "energy_eV": -0.1, "lengths_Å": {"H130–N164": 1.41, "Ti162–N123": 2.56, "N123–H130": 1.19, "Ti162–N164": 2.1}, "height_of_its_Ti_above_the_undisturbed_layer's_highest_heavy_atom_Å": -0.7, "bonded_neighbours_Å": {"N123": "H130 1.19, C124 1.40, Ti67 1.91, Ti162 2.56", "H130": "N123 1.19", "Ti162": "N173 1.91, N191 1.92, N182 1.92, N164 2.10, N123 2.56", "N164": "C165 1.45, C163 1.46, Ti162 2.10"}, "bader_charges_e": {"N123": -1.37, "H130": 0.46, "Ti162": 2.08, "N164": -1.21}, "gap_eV": {"r²SCAN+rVV10": 0.76, "HSE06-D3(BJ)": 1.64}, "dipole_e_Å": 0.98}, {"state": "the products on the surface", "energy_eV": -1.46, "lengths_Å": {"H130–N164": 1.02, "Ti162–N123": 1.98, "N123–H130": 2.9, "Ti162–N164": 2.37}, "height_of_its_Ti_above_the_undisturbed_layer's_highest_heavy_atom_Å": -1.2, "bonded_neighbours_Å": {"N123": "C124 1.38, Ti67 1.96, Ti162 1.98", "H130": "N164 1.02", "Ti162": "N191 1.94, N182 1.94, N123 1.98, N173 2.01, N164 2.37", "N164": "H130 1.02, C165 1.47, C163 1.47, Ti162 2.37"}, "bader_charges_e": {"N123": -1.38, "H130": 0.39, "Ti162": 2.07, "N164": -1.09}, "gap_eV": {"r²SCAN+rVV10": 1.08, "HSE06-D3(BJ)": 1.89}, "dipole_e_Å": 1.18}, {"state": "the surface without what leaves", "energy_eV": -0.93, "lengths_Å": {"Ti162–N123": 1.9}, "height_of_its_Ti_above_the_undisturbed_layer's_highest_heavy_atom_Å": -1.4, "bonded_neighbours_Å": {"N123": "C124 1.38, Ti162 1.90, Ti67 1.99", "Ti162": "N182 1.88, N123 1.90, N191 1.91, N173 1.98"}, "bader_charges_e": {"N123": -1.4, "Ti162": 2.04}, "gap_eV": {"r²SCAN+rVV10": 1.3, "HSE06-D3(BJ)": 2.08}, "dipole_e_Å": 1.23}]}], "not_searched": ["The clean face's reaction Ti(NMe₂)₄ → Ti(NMe₂)₃* + NMe₂* wasn't searched here."], "rates": {"celsius": [150, 250, 350], "gas_pressure_Pa": 10, "log10_collisions_with_a_site_per_second": [4.2, 4.2, 4.1], "the_whole_molecule": {"vibrations": "estimated", "entropy_of_adsorption_J_per_mol_K_at_250_C_and_1_bar": -208, "desorption": {"log10_prefactor_per_second_at_250_C": 18.8, "arrhenius_activation_energy_eV_at_250_C": {"r²SCAN+rVV10": 1.02, "rev-vdW-DF2": 0.91, "optB88-vdW": 1.42, "HSE06-D3(BJ)": 1.2}, "log10_rate_constant_per_second": {"r²SCAN+rVV10": [6.7, 9.0, 10.6], "rev-vdW-DF2": [7.9, 10.0, 11.4], "optB88-vdW": [1.9, 5.1, 7.3], "HSE06-D3(BJ)": [4.6, 7.3, 9.2], "spread": [6.0, 4.9, 4.1]}}, "log10_share_of_sites_taken_if_it_did_not_react": {"r²SCAN+rVV10": [-2.5, -4.8, -6.4], "rev-vdW-DF2": [-3.7, -5.8, -7.3], "optB88-vdW": [0.0, -1.0, -3.2], "HSE06-D3(BJ)": [-0.5, -3.1, -5.0], "spread": [3.7, 4.8, 4.1]}}, "reactions": [{"equation": "O–H* + Ti(NMe₂)₄ → O–Ti(NMe₂)₃* + HNMe₂", "vibrations": "calculated and estimated", "over_its_transition_state_from_the_bound_molecule": {"log10_prefactor_per_second_at_250_C": 8.1, "arrhenius_activation_energy_eV_at_250_C": {"r²SCAN+rVV10": 0.36, "rev-vdW-DF2": 0.63, "optB88-vdW": 0.61, "HSE06-D3(BJ)": 0.63}, "log10_rate_constant_per_second": {"r²SCAN+rVV10": [3.8, 4.6, 5.2], "rev-vdW-DF2": [0.6, 2.1, 3.0], "optB88-vdW": [0.8, 2.2, 3.1], "HSE06-D3(BJ)": [0.6, 2.0, 3.0], "spread": [3.2, 2.6, 2.2]}}, "log10_reverse_rate_constant_per_second": {"r²SCAN+rVV10": [3.8, 5.6, 6.9], "rev-vdW-DF2": [3.9, 5.7, 7.0], "optB88-vdW": [3.6, 5.5, 6.8], "HSE06-D3(BJ)": [3.4, 5.4, 6.7], "spread": [0.5, 0.3, 0.3]}, "desorption_of_its_by_product": {"log10_prefactor_per_second_at_250_C": 18.3, "arrhenius_activation_energy_eV_at_250_C": {"r²SCAN+rVV10": 1.14, "rev-vdW-DF2": 0.96, "optB88-vdW": 1.16, "HSE06-D3(BJ)": 1.11}, "log10_rate_constant_per_second": {"r²SCAN+rVV10": [4.8, 7.4, 9.1], "rev-vdW-DF2": [6.8, 9.1, 10.5], "optB88-vdW": [4.5, 7.2, 8.9], "HSE06-D3(BJ)": [5.1, 7.7, 9.4], "spread": [2.3, 1.9, 1.6]}}, "log10_chance_that_a_colliding_molecule_reacts_before_it_leaves": {"r²SCAN+rVV10": [-3.0, -4.4, -5.4], "rev-vdW-DF2": [-7.3, -8.0, -8.4], "optB88-vdW": [-1.2, -3.0, -4.2], "HSE06-D3(BJ)": [-4.0, -5.3, -6.2], "spread": [6.1, 5.0, 4.2]}, "log10_rate_per_site_per_second_if_it_were_the_only_reaction": {"r²SCAN+rVV10": [1.3, -0.2, -1.3], "rev-vdW-DF2": [-3.1, -3.8, -4.3], "optB88-vdW": [0.7, 1.2, 0.0], "HSE06-D3(BJ)": [0.1, -1.1, -2.0], "spread": [4.4, 5.0, 4.3]}}, {"equation": "[C₆H₅N]H* + Ti(NMe₂)₄ → [C₆H₅N]Ti(NMe₂)₃* + HNMe₂, where the inhibitor's group is in square brackets", "vibrations": "estimated", "over_its_transition_state_from_the_bound_molecule": {"log10_prefactor_per_second_at_250_C": 10.1, "log10_rate_constant_per_second": {"r²SCAN+rVV10": [-1.4, 0.8, 2.3], "rev-vdW-DF2": [-2.4, 0.0, 1.6], "optB88-vdW": [-3.3, -0.8, 1.0], "HSE06-D3(BJ)": [-4.6, -1.8, 0.1], "spread": [3.2, 2.6, 2.2]}}, "log10_rate_per_site_per_second_if_it_were_the_only_reaction": {"r²SCAN+rVV10": [-3.8, -4.0, -4.1], "rev-vdW-DF2": [-6.1, -5.9, -5.7], "optB88-vdW": [-3.3, -1.7, -2.2], "HSE06-D3(BJ)": [-5.1, -4.9, -4.9], "spread": [2.8, 4.2, 3.5]}}]}}, "on_the_layer_with_one_molecule_missing": {"the_layer_alone": {"room_above_the_roomiest_site_Å": 4.8, "gap_eV": {"r²SCAN+rVV10": 1.1, "HSE06-D3(BJ)": 1.86}, "band_edges_from_the_vacuum_eV": {"r²SCAN+rVV10": {"highest_filled": -5.38, "lowest_empty": -4.29}, "HSE06-D3(BJ)": {"highest_filled": -5.77, "lowest_empty": -3.91}}, "dipole_e_Å": 0.54}, "binding": {"value": {"quantity": "adsorption energy of the whole precursor, which is negative where it binds", "eV": {"r²SCAN+rVV10": -1.55, "HSE06-D3(BJ)": -1.54, "optB88-vdW": -1.72, "rev-vdW-DF2": -1.23}, "agreement": "The slab's 4 methods with dispersion agree on the sign, and span 0.49 eV, or 32% of r²SCAN+rVV10's value."}, "held_by": "bonding of its N to the face's Ti and bonding of its Ti to the face's O", "shortest_distances_Å": {"its Ti to the face's O": 2.29, "its N to the face's Ti": 2.18}, "height_of_its_Ti_above_the_undisturbed_layer's_highest_heavy_atom_Å": -1.3, "bader_charge_of_the_bound_molecule_e": 0.22}, "reactions": [{"sort": "exchange of its NMe₂ with the face's O–H", "equation": "O–H* + Ti(NMe₂)₄ → O–Ti(NMe₂)₃* + HNMe₂", "outcome": "DFT converged a saddle, which in the learned potential leads from the whole precursor to the products. On the way in between the inhibitors, the potential found no hump that lay above both its own top of the reaction and a level 1.1 eV under the gas.", "values": [{"quantity": "energy of the saddle, from the layer and the gas apart", "eV": {"r²SCAN+rVV10": -0.85, "HSE06-D3(BJ)": -0.87, "optB88-vdW": -1.02, "rev-vdW-DF2": -0.53}, "agreement": "The slab's 4 methods with dispersion agree on the sign, and span 0.49 eV, or 58% of r²SCAN+rVV10's value."}, {"quantity": "barrier, from the bound precursor to the saddle", "eV": {"r²SCAN+rVV10": 0.7, "HSE06-D3(BJ)": 0.68, "optB88-vdW": 0.7, "rev-vdW-DF2": 0.69}, "agreement": "The slab's 4 methods with dispersion span 0.02 eV, or 3% of r²SCAN+rVV10's value."}, {"quantity": "reaction energy with all the products on the surface, from the layer and the gas apart", "eV": {"r²SCAN+rVV10": -2.6, "HSE06-D3(BJ)": -2.67, "optB88-vdW": -2.81, "rev-vdW-DF2": -2.26}, "agreement": "The slab's 4 methods with dispersion agree on the sign, and span 0.55 eV, or 21% of r²SCAN+rVV10's value."}, {"quantity": "reaction energy with its last product in the gas, from the layer and the gas apart", "eV": {"r²SCAN+rVV10": -2.14, "HSE06-D3(BJ)": -2.35, "optB88-vdW": -2.34, "rev-vdW-DF2": -1.99}, "agreement": "The slab's 4 methods with dispersion agree on the sign, and span 0.36 eV, or 17% of r²SCAN+rVV10's value."}], "states": [{"state": "the reaction's top", "energy_eV": -0.85, "lengths_Å": {"H110–N153": 1.56, "Ti151–O108": 2.22, "O101–H110": 1.03, "Ti151–N153": 2.3}, "height_of_its_Ti_above_the_undisturbed_layer's_highest_heavy_atom_Å": -1.5, "other_changes_among_the_surface's_own_bonds": "Ti67–O91 formed, and Ti28–O108 parted", "bonded_neighbours_Å": {"O101": "H110 1.03, Ti28 1.90, Ti49 1.98", "O108": "H109 0.96, Ti49 1.90, Ti151 2.22", "H110": "O101 1.03, Ti49 2.05", "Ti151": "N180 1.92, N171 1.94, N162 1.94, N153 2.30, O108 2.22, O85 2.25", "N153": "C152 1.47, C154 1.47, Ti151 2.30, Ti49 2.38"}, "bader_charges_e": {"O101": -1.26, "O108": -1.19, "H110": 0.6, "Ti151": 2.15, "N153": -1.21}, "gap_eV": {"r²SCAN+rVV10": 0.49, "HSE06-D3(BJ)": 1.35}, "dipole_e_Å": 0.95}, {"state": "the products on the surface", "energy_eV": -2.6, "lengths_Å": {"H110–N153": 1.02, "Ti151–O108": 2.13, "O101–H110": 2.03, "Ti151–N153": 2.42}, "height_of_its_Ti_above_the_undisturbed_layer's_highest_heavy_atom_Å": -1.6, "other_changes_among_the_surface's_own_bonds": "Ti67–O91 formed, and Ti28–O108 parted", "bonded_neighbours_Å": {"O101": "Ti49 1.79, Ti28 1.87", "O108": "H109 0.97, Ti49 1.93, Ti151 2.13", "H110": "N153 1.02", "Ti151": "N180 1.93, N171 1.94, N162 1.94, N153 2.42, O108 2.13, O85 2.26", "N153": "H110 1.02, C152 1.47, C154 1.47, Ti151 2.42"}, "bader_charges_e": {"O101": -1.17, "O108": -1.23, "H110": 0.39, "Ti151": 2.15, "N153": -1.08}, "gap_eV": {"r²SCAN+rVV10": 0.8, "HSE06-D3(BJ)": 1.73}, "dipole_e_Å": 1.12}, {"state": "the surface without what leaves", "energy_eV": -2.14, "lengths_Å": {"Ti151–O108": 2.07}, "height_of_its_Ti_above_the_undisturbed_layer's_highest_heavy_atom_Å": -1.7, "other_changes_among_the_surface's_own_bonds": "Ti67–O91 formed, and Ti28–O108 parted", "bonded_neighbours_Å": {"O101": "Ti49 1.79, Ti28 1.86", "O108": "H109 0.97, Ti49 1.94, Ti151 2.07", "Ti151": "N171 1.88, N162 1.92, N180 1.93, O108 2.07, O85 2.15"}, "bader_charges_e": {"O101": -1.15, "O108": -1.24, "Ti151": 2.11}, "gap_eV": {"r²SCAN+rVV10": 1.1, "HSE06-D3(BJ)": 1.91}, "dipole_e_Å": 1.03}], "positions_Å": {"the reaction's top": "Ti28 9.40 -1.51 15.45; Ti49 9.04 2.17 16.25; O85 7.89 3.60 16.64; O101 8.96 0.19 16.17; O108 9.86 2.49 17.93; H109 10.74 2.90 17.90; H110 8.29 0.39 16.93; Ti151 8.05 3.35 18.88; C152 6.21 1.12 17.20; N153 7.50 1.35 17.87; C154 7.74 0.27 18.84; H155 6.22 0.21 16.59; H156 5.40 1.00 17.93; H157 5.96 1.96 16.55; H158 7.01 0.31 19.65; H159 8.74 0.35 19.26; H160 7.63 -0.73 18.38; C161 7.71 2.18 21.62; N162 8.61 2.56 20.55; C163 9.96 2.19 20.91; H164 6.67 2.34 21.34; H165 7.83 1.11 21.87; H166 7.91 2.74 22.55; H167 10.27 2.68 21.84; H168 10.67 2.44 20.13; H169 10.04 1.10 21.09; C170 8.34 6.20 18.19; N171 8.92 5.08 18.90; C172 10.27 5.37 19.29; H173 7.33 5.94 17.85; H174 8.93 6.49 17.31; H175 8.28 7.09 18.84; H176 10.33 6.30 19.87; H177 10.70 4.57 19.90; H178 10.92 5.51 18.41; C179 4.95 3.48 18.97; N180 6.28 3.90 19.38; C181 6.20 4.81 20.52; H182 4.93 3.24 17.91; H183 4.60 2.60 19.53; H184 4.23 4.29 19.13; H185 7.20 5.11 20.84; H186 5.63 5.71 20.26; H187 5.68 4.34 21.37"}}, {"sort": "an attack at the N that anchors the inhibitor, with a ligand going to the face's Ti", "equation": "[C₆H₆N]* + Ti(NMe₂)₄ → NMe₂* + [C₆H₆N]Ti(NMe₂)₃", "outcome": "Its products lie above any top that was found, so it rises to them.", "doubts": ["Some of these results are doubtful; see the notes after them."], "values": [{"quantity": "reaction energy with all the products on the surface, from the layer and the gas apart", "eV": {"r²SCAN+rVV10": -1.08, "HSE06-D3(BJ)": -1.17, "optB88-vdW": -1.25, "rev-vdW-DF2": -0.77}, "agreement": "The slab's 4 methods with dispersion agree on the sign, and span 0.48 eV, or 44% of r²SCAN+rVV10's value."}, {"quantity": "reaction energy with its last product in the gas, from the layer and the gas apart", "eV": {"r²SCAN+rVV10": -0.18, "HSE06-D3(BJ)": -0.11, "optB88-vdW": -0.16, "rev-vdW-DF2": -0.2}, "agreement": "The slab's 4 methods with dispersion agree on the sign, and span 0.09 eV, or 50% of r²SCAN+rVV10's value."}], "states": [{"state": "the products on the surface", "energy_eV": -1.08, "lengths_Å": {"Ti151–N112": 2.18, "N153–Ti99": 2.01, "Ti151–N153": 2.44, "N112–Ti99": 2.19}, "height_of_its_Ti_above_the_undisturbed_layer's_highest_heavy_atom_Å": -1.5, "bonded_neighbours_Å": {"Ti99": "O88 1.88, O11 1.88, O71 1.89, O50 2.35, N153 2.01, N112 2.19", "N112": "H119 1.02, C113 1.41, Ti151 2.18, Ti99 2.19", "Ti151": "N162 1.92, N171 1.94, N180 1.95, N112 2.18, N153 2.44", "N153": "C154 1.47, C152 1.48, Ti99 2.01, Ti151 2.44"}, "bader_charges_e": {"Ti99": 2.29, "N112": -1.29, "Ti151": 2.09, "N153": -1.21}, "gap_eV": {"r²SCAN+rVV10": 0.96, "HSE06-D3(BJ)": 1.91}, "dipole_e_Å": 0.99}, {"state": "the surface without what leaves", "energy_eV": -0.18, "lengths_Å": {"N153–Ti99": 1.89}, "bonded_neighbours_Å": {"Ti99": "O11 1.80, O88 1.88, O71 1.93, O50 2.23, N153 1.89", "N153": "C154 1.44, C152 1.45, Ti99 1.89"}, "bader_charges_e": {"Ti99": 2.24, "N153": -1.17}, "gap_eV": {"r²SCAN+rVV10": 1.2, "HSE06-D3(BJ)": 2.02}, "dipole_e_Å": 0.81}], "notes_on_the_results": {"doubts": ["The surface without what leaves was built afresh from the undisturbed layer, which gave a lower form than the search's own. No path to that form was searched."]}}], "not_searched": ["The clean face's reaction Ti(NMe₂)₄ → Ti(NMe₂)₃* + NMe₂* wasn't searched here."], "rates": {"celsius": [150, 250, 350], "gas_pressure_Pa": 10, "log10_collisions_with_a_site_per_second": [4.2, 4.2, 4.1], "the_whole_molecule": {"vibrations": "estimated", "entropy_of_adsorption_J_per_mol_K_at_250_C_and_1_bar": -289, "desorption": {"log10_prefactor_per_second_at_250_C": 23.1, "arrhenius_activation_energy_eV_at_250_C": {"r²SCAN+rVV10": 1.43, "rev-vdW-DF2": 1.11, "optB88-vdW": 1.6, "HSE06-D3(BJ)": 1.43}, "log10_rate_constant_per_second": {"r²SCAN+rVV10": [6.0, 9.3, 11.5], "rev-vdW-DF2": [9.8, 12.4, "at once"], "optB88-vdW": [3.9, 7.6, 10.1], "HSE06-D3(BJ)": [6.0, 9.3, 11.5], "spread": [5.9, 4.8, null]}}, "log10_share_of_sites_taken_if_it_did_not_react": {"r²SCAN+rVV10": [-1.8, -5.1, -7.3], "rev-vdW-DF2": [-5.6, -8.2, -9.9], "optB88-vdW": [-0.2, -3.4, -5.9], "HSE06-D3(BJ)": [-1.8, -5.1, -7.3], "spread": [5.4, 4.8, 4.0]}}, "reactions": [{"equation": "O–H* + Ti(NMe₂)₄ → O–Ti(NMe₂)₃* + HNMe₂", "vibrations": "calculated and estimated", "over_its_transition_state_from_the_bound_molecule": {"log10_prefactor_per_second_at_250_C": 14.8, "arrhenius_activation_energy_eV_at_250_C": {"r²SCAN+rVV10": 0.65, "rev-vdW-DF2": 0.65, "optB88-vdW": 0.66, "HSE06-D3(BJ)": 0.63}, "log10_rate_constant_per_second": {"r²SCAN+rVV10": [7.0, 8.5, 9.5], "rev-vdW-DF2": [7.1, 8.5, 9.5], "optB88-vdW": [7.0, 8.4, 9.5], "HSE06-D3(BJ)": [7.3, 8.7, 9.7], "spread": [0.3, 0.3, 0.2]}}, "log10_reverse_rate_constant_per_second": {"r²SCAN+rVV10": [-4.9, -1.1, 1.5], "rev-vdW-DF2": [-4.6, -0.9, 1.7], "optB88-vdW": [-5.4, -1.5, 1.2], "HSE06-D3(BJ)": [-5.5, -1.6, 1.1], "spread": [0.9, 0.7, 0.6]}, "desorption_of_its_by_product": "at once", "log10_chance_that_a_colliding_molecule_reacts_before_it_leaves": {"r²SCAN+rVV10": [0.0, -0.9, -2.0], "rev-vdW-DF2": [-2.7, -3.8, -4.5], "optB88-vdW": [0.0, -0.1, -0.7], "HSE06-D3(BJ)": [0.0, -0.7, -1.8], "spread": [2.7, 3.7, 3.8]}, "log10_rate_per_site_per_second_if_it_were_the_only_reaction": {"r²SCAN+rVV10": [4.2, 3.3, 2.2], "rev-vdW-DF2": [1.5, 0.4, -0.4], "optB88-vdW": [4.2, 4.1, 3.4], "HSE06-D3(BJ)": [4.2, 3.5, 2.3], "spread": [2.7, 3.7, 3.8]}}, {"equation": "[C₆H₆N]* + Ti(NMe₂)₄ → NMe₂* + [C₆H₆N]Ti(NMe₂)₃, where the inhibitor's group is in square brackets", "note": "Its energy rises all the way to its products, with no transition state.", "vibrations": "estimated", "log10_rate_per_site_per_second_if_it_were_the_only_reaction": {"r²SCAN+rVV10": [4.1, 2.9, 1.5], "rev-vdW-DF2": [1.4, -0.1, -1.0], "optB88-vdW": [4.1, 4.0, 2.8], "HSE06-D3(BJ)": [4.0, 3.5, 2.2], "spread": [2.7, 4.1, 3.8]}}]}}, "notes_on_the_results": {"doubts": ["This is one patch of 1.5 nm² of one glass, whose sites differ from each other and from other patches'. It has a hollow about 5 Å deep. In r²SCAN+rVV10 its three water molecules gain 1.35, 1.05 and 0.44 eV in turn, so the last is too weakly bound to stay even in moist air, and the second would probably desorb in a hot, dry reactor."]}, "run_times": ["annealing of the layer with the learned potential PET-MAD and D3(BJ), 2 runs (150 to 161 atoms): 501 to 730 s each on 16 vCPUs (AMD EPYC, Intel Xeon).", "search for the precursor's poses on the layer with the learned potential PET-MAD and D3(BJ), 2 runs (187 to 198 atoms): 1,173 to 1,229 s each on 16 vCPUs (AMD EPYC).", "search for the precursor's reaction in the layer with the learned potential PET-MAD and D3(BJ), 4 runs (187 to 198 atoms): 3,669 to 5,829 s each on 16 vCPUs (AMD EPYC, Intel Xeon).", "r²SCAN+rVV10 relaxation of a molecule in the DFT code, with the learned potential PET-MAD choosing the steps, 2 runs (37 to 41 atoms): 45 to 232 s each on 16 vCPUs (AMD EPYC, Intel Xeon).", "r²SCAN+rVV10 single point of a molecule in the DFT code, with a search for lower electronic states, 2 runs (37 to 41 atoms): 45 to 105 s each on 16 vCPUs (AMD EPYC).", "r²SCAN+rVV10 relaxation, with the learned potential PET-MAD choosing the steps, 24 runs (146 to 198 atoms): 45 to 943 s each on 16 vCPUs (AMD EPYC, Intel Xeon).", "anneals by molecular dynamics, and relaxations with a learned potential, and not DFT, 6 runs (187 to 198 atoms): 167 to 240 s each on one shared H100.", "r²SCAN+rVV10 single point, with a search for lower electronic states, 21 runs (146 to 198 atoms): 229 to 1,462 s each on 16 vCPUs (AMD EPYC, Intel Xeon).", "r²SCAN+rVV10 held relaxation, with the learned potential PET-MAD choosing the steps, 3 runs (187 to 198 atoms): 138 to 231 s each on 16 vCPUs (AMD EPYC, Intel Xeon).", "r²SCAN+rVV10 search for a saddle in the DFT code, with the learned potential PET-MAD choosing the steps, 4 runs (187 to 198 atoms): 153 to 762 s each on 16 vCPUs (AMD EPYC, Intel Xeon).", "r²SCAN+rVV10 relaxation of a molecule in the DFT code, with the learned potential PET-MAD choosing the steps (10 atoms): 20 s on 8 vCPUs (AMD EPYC).", "r²SCAN+rVV10 single point of a molecule in the DFT code, with a search for lower electronic states (10 atoms): 21 s on 8 vCPUs (AMD EPYC).", "rev-vdW-DF2 single point, with a search for lower electronic states, 5 runs (146 to 161 atoms): 104 to 259 s each on 16 vCPUs (AMD EPYC, Intel Xeon).", "optB88-vdW single point, with a search for lower electronic states, 5 runs (146 to 161 atoms): 76 to 413 s each on 16 vCPUs (AMD EPYC, Intel Xeon).", "HSE06-D3(BJ) single point, with a search for lower electronic states, 4 runs (146 to 161 atoms): 429 to 1,098 s each on 16 vCPUs (AMD EPYC, Intel Xeon).", "rev-vdW-DF2 single point of a molecule in the DFT code, with a search for lower electronic states, 2 runs (37 to 41 atoms): 22 to 77 s each on 16 vCPUs (AMD EPYC, Intel Xeon).", "optB88-vdW single point of a molecule in the DFT code, with a search for lower electronic states, 2 runs (37 to 41 atoms): 32 to 33 s each on 16 vCPUs (AMD EPYC).", "HSE06-D3(BJ) single point of a molecule in the DFT code, with a search for lower electronic states (37 atoms): 10 s on one H200.", "rev-vdW-DF2 single point of a molecule in the DFT code, with a search for lower electronic states (10 atoms): 14 s on 8 vCPUs (AMD EPYC).", "optB88-vdW single point of a molecule in the DFT code, with a search for lower electronic states (10 atoms): 15 s on 8 vCPUs (AMD EPYC).", "HSE06-D3(BJ) single point of a molecule in the DFT code, with a search for lower electronic states (10 atoms): 18 s on 8 vCPUs (AMD EPYC).", "rev-vdW-DF2 single points on 10 structures in the DFT code, with a search for lower electronic states (198 atoms): 1,231 s on 16 vCPUs (Intel Xeon).", "optB88-vdW single points on 10 structures in the DFT code, with a search for lower electronic states (198 atoms): 1,617 s on 16 vCPUs (Intel Xeon).", "HSE06-D3(BJ) single points on 10 structures in the DFT code, with a search for lower electronic states (198 atoms): 10,646 s on 16 vCPUs (Intel Xeon).", "r²SCAN+rVV10 force constants by finite differences in the DFT code, 9 runs (37 to 198 atoms): 451 to 2,647 s each on 16 vCPUs (AMD EPYC, Intel Xeon).", "HSE06-D3(BJ) single point, with a search for lower electronic states (150 atoms): 22 s on one H200.", "HSE06-D3(BJ) single point of a molecule in the DFT code, with a search for lower electronic states (41 atoms): 72 s on 16 vCPUs (AMD EPYC).", "rev-vdW-DF2 single points on 7 structures in the DFT code, with a search for lower electronic states (187 atoms): 1,354 s on 16 vCPUs (Intel Xeon).", "optB88-vdW single points on 7 structures in the DFT code, with a search for lower electronic states (187 atoms): 661 s on 16 vCPUs (AMD EPYC).", "HSE06-D3(BJ) single points on 7 structures in the DFT code, with a search for lower electronic states (187 atoms): 4,407 s on 16 vCPUs (AMD EPYC)."]}